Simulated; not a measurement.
{"formula": "C10H15N9Zn", "space_group": "P-1", "property": "orbital make-up of the electronic states", "method": {"name": "r²SCAN+rVV10, with Löwdin's projections of the states", "program": "our DFT code", "known_error": "In our tests on 61 crystals, our DFT code and VASP agreed within 0.05 eV on a centre and 1 point on a share nine times in ten, but another choice of orbitals often changes a share by 10 to 60% of itself, and typically moves a centre by 0.1 eV, or by 0.3 for an early metal's d and 0.7 for a metal's p."}, "notes": ["Our DFT code projects the states on free atoms' orbitals, made orthogonal by Löwdin's method, and our own script averages over energy, so counts and shares are approximate.", "A shell's centre is the mean energy of the middle 80% of its filled states, over all its element's atoms, and its marks are the means around their 10% and 90% points. Its count includes its share of the bonds, so a formally empty shell has one too.", "What a shell has below the lowest energy that is counted, as in the 2s bands of N, O and F, is left out, so its count can be short.", "In our tests against measurement (in arXiv:1505.05245 and arXiv:2007.11150), r²SCAN put the d states of Zn and Cd 1.6 to 3.2 eV too high.", "Energies are from the valence-band top, and states are counted down to −12 eV, or −17 for Zn 3d. A shell may have gaps between its marks, so its centre is a mean and needn't be a level. Weight in a distant band can pull a mark far out, and the centre too.", "The shares of the highest filled and the lowest empty state are means over any states that are degenerate with them. Those within 0.3 eV can differ, since a flatter band nearby can outweigh that state.", "The rest of the states lies in shells that aren't named, such as most elements' outer s, or in no orbital, as between the atoms. Most metals' empty p shells aren't projected on, so their neighbours' counts and shares take in part of that weight.", "The remaining notes are on the crystal's structure and ground state.", "r²SCAN makes azides too stable beside N₂. So an azide can seem stable though the real one would release energy by giving off N₂.", "In a crystal of molecules, the gap in r²SCAN+rVV10 was typically 35 to 45% narrower than by G₀W₀ in our tests."], "structure": {"cell": {"a": 7.035, "b": 9.254, "c": 11.385, "alpha": 70.69, "beta": 73.88, "gamma": 71.43}, "sites": [["Zn", "2i", 0.2208, 0.1031, 0.2691], ["C", "2i", 0.0286, 0.2212, 0.8989], ["C", "2i", 0.0176, 0.5963, 0.6785], ["C", "2i", 0.0609, 0.0075, 0.8159], ["C", "2i", 0.0838, 0.2082, 0.5123], ["C", "2i", 0.151, 0.0885, 0.8591], ["C", "2i", 0.1787, 0.8657, 0.7735], ["C", "2i", 0.1856, 0.666, 0.6794], ["C", "2i", 0.1781, 0.7343, 0.1042], ["C", "2i", 0.256, 0.8222, 0.149], ["C", "2i", 0.3229, 0.3445, 0.3598], ["N", "2i", 0.0887, 0.8057, 0.7257], ["N", "2i", 0.1492, 0.2801, 0.377], ["N", "2i", 0.1392, 0.9477, 0.1893], ["N", "2i", 0.3031, 0.4491, 0.961], ["N", "2i", 0.3418, 0.33, 0.0369], ["N", "2i", 0.3911, 0.2058, 0.1111], ["N", "2i", 0.4001, 0.9386, 0.3807], ["N", "2i", 0.4739, 0.8067, 0.3696], ["N", "2i", 0.4517, 0.322, 0.6365], ["H", "2i", 0.0354, 0.8513, 0.4735], ["H", "2i", 0.0481, 0.4579, 0.2239], ["H", "2i", 0.0248, 0.2976, 0.5662], ["H", "2i", 0.0928, 0.289, 0.9324], ["H", "2i", 0.0826, 0.5036, 0.6281], ["H", "2i", 0.2152, 0.1207, 0.5478], ["H", "2i", 0.2726, 0.7006, 0.5834], ["H", "2i", 0.2837, 0.4369, 0.4092], ["H", "2i", 0.2788, 0.634, 0.0707], ["H", "2i", 0.3122, 0.0451, 0.8629], ["H", "2i", 0.2906, 0.578, 0.7383], ["H", "2i", 0.3373, 0.8177, 0.7856], ["H", "2i", 0.376, 0.3942, 0.259], ["H", "2i", 0.4168, 0.7903, 0.1527], ["H", "2i", 0.445, 0.2482, 0.3984]], "relaxed_in": "r²SCAN+rVV10", "starting_structure": "a measured one from the Crystallography Open Database"}, "values": {"filled_shells": {"Zn 3d": {"electrons_per_atom": 9.9, "centre_eV": -4.9, "lower_mark_eV": -6.5, "upper_mark_eV": -3.5}, "C 2p": {"electrons_per_atom": 2.8, "centre_eV": -5.43, "lower_mark_eV": -9.4, "upper_mark_eV": -2.3}, "N 2p": {"electrons_per_atom": 3.3, "centre_eV": -4.25, "lower_mark_eV": -7.7, "upper_mark_eV": -0.2}, "H 1s": {"electrons_per_atom": 0.7, "centre_eV": -5.67, "lower_mark_eV": -9.9, "upper_mark_eV": -2.8}}, "shares_within_0.3_eV_of_the_valence_band_top_percent": {"N 2p": 88, "Zn 3d": 4, "C 2p": 3, "H 1s": 2, "the rest": 3}, "shares_within_0.3_eV_of_the_conduction_band_bottom_percent": {"C 2p": 57, "N 2p": 36, "H 1s": 3, "the rest": 4}, "shares_of_the_highest_filled_state_percent": {"N 2p": 82, "Zn 3d": 5, "H 1s": 5, "C 2p": 4, "the rest": 4}, "shares_of_the_lowest_empty_state_percent": {"C 2p": 59, "N 2p": 34, "H 1s": 3, "the rest": 5}}, "ground_state": {"method": "r²SCAN+rVV10", "program": "our DFT code", "energy_above_hull_meV_per_atom": 258, "magnetic_order": "none"}, "notes_on_the_results": {"notes": ["The remaining notes are on the crystal's structure and ground state.", "Its volume ends 8% smaller than in the measured structure from which it began. The calculation leaves out thermal and zero-point expansion."]}, "run_times": {"this_property": ["Our DFT code, r²SCAN+rVV10 single point with density of states (70 atoms, 36 k-points, 378-point k-mesh for the density of states): 3.1 min on 16 vCPUs (AMD EPYC)."]}}